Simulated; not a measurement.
{"formula": "PrC6N9", "space_group": "Cmcm", "property": "band gap", "method": {"name": "HSE06, without phonons or spin–orbit coupling", "program": "our DFT code", "known_error": "In our tests on crystals other than halides to which it gave 4 to 6 eV, HSE06 missed 14 measured band gaps by 0.4 eV on average, nearly always too narrow, and 28 edges of absorption by as much, either way."}, "notes": ["Real 4f levels can lie within the gap, and absorb light below it.", "Coordinates of k are in the reciprocal axes of the conventional cell.", "The remaining notes are on the crystal's structure and ground state.", "Pr is calculated as trivalent, with its 4f electrons held in the core, so their moment and levels are left out. Its PAW file is pslibrary's, regenerated with an added f projector that was set by agreement with VASP."], "structure": {"cell": {"a": 7.902, "b": 11.626, "c": 10.304}, "sites": [["Pr", "4c", 0, 0.2138, 0.25], ["C", "8g", 0.1417, 0.9146, 0.25], ["C", "16h", 0.1427, 0.3554, 0.5493], ["N", "4c", 0, 0.9714, 0.25], ["N", "8f", 0, 0.3416, 0.0113], ["N", "8g", 0.2271, 0.3691, 0.25], ["N", "16h", 0.2234, 0.1357, 0.0956]], "relaxed_in": "r²SCAN", "starting_structure": "a calculated one from the Materials Project"}, "values": {"band_gap_eV": 4.87, "gap_type": "direct", "valence_top_at": "Γ", "conduction_bottom_at": "Γ", "least_direct_gap_eV": 4.87}, "ground_state": {"method": "r²SCAN", "program": "our DFT code", "energy_above_hull_meV_per_atom": 277, "band_gap_eV": 4.01, "magnetic_order_without_4f_moments": "none"}, "notes_on_the_results": {"notes": ["The valence bands are as high at a point near k = (0, 0.43, 0), to within 0.01 eV."]}, "run_times": {"this_property": ["Our DFT code, HSE06 single point with band energies (32 atoms, 16 k-points, bands at 4 k-points): 3.4 min on 16 vCPUs (Intel Xeon)."]}}